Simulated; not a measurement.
{"formula": "Cd6RhO8", "space_group": "Fm-3m", "property": "plasma frequency and Fermi velocity", "method": {"name": "r²SCAN", "program": "The DFT code and BoltzTraP2 26.3.1", "known_error": "In our tests on 28 metals, its plasma frequencies missed the measured ones by 13% in the median and were mostly too high, most of all in the magnets Fe and FeSn, at 1.7 and 2.6 times the measured."}, "notes": ["BoltzTraP2 interpolated the bands from 244 irreducible k-points. The sums over the Fermi surface are at 300 K, without spin–orbit coupling, averaged over magnetic domains. The plasma frequency is Drude's, unscreened. All electrons are taken to have one mean free path λ, which isn't calculated. Correlations that make electrons heavier are left out.", "These are the figures of the magnetic order that is given, and can change much with that order.", "The remaining notes are on the crystal's structure and ground state.", "Without a U, r²SCAN can turn an insulating oxide or halide with moments into a metal.", "r²SCAN can give a metal moments that are too large, or that the real one lacks, and can choose the wrong order."], "caution": "The crystal's structure or ground state is in some doubt; see the notes after the results.", "structure": {"cell": {"a": 9.31}, "sites": [["Cd", "24d", 0, 0.25, 0.25], ["Rh", "4a", 0, 0, 0], ["O", "8c", 0.25, 0.25, 0.25], ["O", "24e", 0.2165, 0, 0]], "relaxed_in": "r²SCAN", "starting_structure": "a calculated one from the Open Quantum Materials Database"}, "values": {"plasma_frequency_eV": 1.0, "rms_fermi_velocity_1e5_m_per_s": 1.6, "resistivity_times_mean_free_path_1e-16_ohm_m2": 81.3, "spin_polarisation_of_current_percent": -99}, "ground_state": {"method": "r²SCAN", "program": "dft", "energy_above_hull_meV_per_atom": 30, "magnetic_order": "ferromagnetic"}, "notes_on_the_results": {"notes": ["The mean plasma frequency is 0.06 eV for the majority spin and 1.00 eV for the minority spin, which add in squares. In these sums the two spins have 0.00 and 0.20 states per eV and atom. With one relaxation time, the current's spin polarisation is 99%, in favour of the minority spin.", "The remaining notes are on the crystal's structure and ground state.", "A distortion to a lower symmetry shifts atoms by up to 0.03 Å, which is averaged out in the structure that is given.", "The ground state leaves out spin–orbit coupling, which is strong on Rh, and can change or remove the moments, and with them the order and any gap."]}, "run_times": {"this_property": ["r²SCAN single point with band energies, 5 runs (15 atoms, 432 k-points, spin-polarised): from 27 s (bands at 102 k-points) to 99 s (bands at 320 k-points) on 16 vCPUs (Intel Xeon), summing to 5.1 min.", "BoltzTraP2, band interpolation and Boltzmann transport, 3 runs (15 atoms, 8 bands): from 3 s (40 irreducible k-points) to 4 s (244 irreducible k-points) on 4 vCPUs (Intel Xeon), summing to 10 s.", "Together these used 82 vCPU-minutes."]}}